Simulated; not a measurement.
{"material": "amorphous SiO₂/largely crystalline HfO₂ with an oxide layer of 75% Ge and 25% Sc", "family": "dipole layers between amorphous silica and largely crystalline hafnia", "design": {"dopant": "Ge", "codopant": "Sc", "share": 25}, "added_cations_1e14_per_cm2": {"Ge": 5.44, "Sc": 1.81}, "method": "Learned potentials made this structure. NEP89 quenched the two films, and PET-MAD relaxed them, and then, with every mass set to 25 u, melted the middle of the stack at 5000 K, held it at 3200 K for 4.5 ps, cooled it to 1400 K in 9 ps and then to 100 K, and relaxed it. r²SCAN at 500 eV (PAW, Γ point, dipole correction) then relaxed it for up to 12 steps, towards 0.12 eV/Å. Atoms tagged 0 stayed where the potentials put them, and those tagged 2 moved as one body. The undoped stacks' and crystalline oxides' values were calculated beforehand in the DFT code, with the same PAW files. A threshold shift is the vacuum step of a blank, which is the same stack with a layer of HfO₂, less this stack's.", "check_against_measurements": "This method missed its check: for six elements, differences between mean shifts were 0.32 V off, where 0.25 was allowed and predicting no change gives 0.44. That supports a large change's direction, and not its size. The other quantities are unchecked. No measured shift was compared for Ge. Measured with Sc alone, in other stacks: −0.05 V for a whole film of its oxide, with fixed charge taken out (Adachi et al., ECS Transactions 11(4), 157, 2007).", "limits": "There is no silicon channel, gate metal or fixed charge, and the layer was put at the interface by hand. The potentials have no explicit long-range electrostatics. PET-MAD's energies favour large dipoles more than r²SCAN's do, so it probably exaggerates differences between layers. The slab's free faces can set its gap. The melt's height is fixed by an assumed volume for each oxide, which the added thickness mostly repeats.", "note": "This is one small glass. Its step scatters from glass to glass by 0.6 to 1.2 V, depending on the layer, so only the mean of many is a prediction. A state's shares are as the DFT code divides it among the atoms, and another division would give other shares.", "zero_of_the_shifts": "The blank only adds HfO₂ to HfO₂, which should shift nothing, yet its vacuum step lies 0.26 ± 0.05 V from that of the stack with no layer, for an unknown cause. So the zero of these shifts is unsure by about that much, and those from the blank were mostly more negative than the measured ones. This layer's mean shift is negative from the blank and positive from the stack with no layer, so the calculation doesn't show which way it moves a threshold.", "threshold_shift_of_all_cells_V": {"mean": -0.176, "standard_error": 0.079, "cells": 125, "mean_from_the_stack_with_no_layer": 0.093}, "r2SCAN": {"vacuum_step_hafnia_less_silica_eV": -2.486, "slab_gap_eV": 3.792, "highest_filled_state_shares": {"O": 0.94, "Si": 0.03, "Hf": 0.01, "Ge": 0.0, "Sc": 0.02}, "lowest_empty_state_shares": {"O": 0.38, "Si": 0.0, "Hf": 0.61, "Ge": 0.0, "Sc": 0.0}, "threshold_shift_V": 1.46, "largest_force_left_eV_per_angstrom": 0.082, "dopants": {"Ge": {"effective_coordination_number": 4.31, "oxygen_bond_angstrom": 1.783, "share_of_its_oxygens_on_Si": 0.27, "share_of_its_oxygens_on_Hf": 0.73}, "Sc": {"effective_coordination_number": 4.22, "oxygen_bond_angstrom": 2.027, "share_of_its_oxygens_on_Si": 0.4, "share_of_its_oxygens_on_Hf": 0.7}}, "Si_O_Si_bridges": 41, "oxygens_on_one_Si": 14, "O_O_bonds": 0}, "structure_from_the_learned_potentials": {"cell_angstrom": [10.5, 10.5, 29.0], "elements": "O Si O Si O O O O O O Si O Si O O O O Si O Si O O O Si O O Si O O O O Si Si Si O O Si O Si O O O O O O O Si Si Si O Si O Si Si O Si O O O O Si O Si Si O O O O O O Si O O Hf O O O O O O O Hf O O Hf O O Hf Hf Hf Hf O O O O O Hf O O O O O Hf O Hf Hf Hf O Hf O Hf Hf O O O Hf O Hf Hf O O O O Hf O O O O O O Hf O O Hf O O Hf O O Hf Hf O O O Ge O Ge O O O O Ge O Sc O O O Ge Sc O O O Ge Ge O O O", "tags": "10001100010110110101101110011001111100011100111000100111100001000000010011211212221112221112221121211221212112211211211221221222211222112112221111111111111111111111111", "positions_angstrom": [[1.17, 3.548, 9.859], [8.499, 0.38, 6.464], [6.005, 5.307, 8.056], [9.253, 5.872, 6.999], [3.93, 1.006, 14.332], [8.664, 5.585, 10.616], [2.183, 1.842, 8.245], [8.112, 10.235, 7.907], [0.698, 2.908, 6.324], [6.302, 9.102, 9.562], [9.8, 2.844, 7.172], [0.607, 6.07, 9.962], [0.99, 2.055, 9.331], [5.594, 0.103, 7.438], [2.6, 4.988, 11.429], [9.98, 10.203, 12.377], [1.512, 9.627, 7.914], [6.074, 8.976, 11.174], [10.091, 1.973, 8.508], [9.592, 6.667, 9.826], [4.425, 3.989, 9.876], [7.318, 10.379, 5.452], [6.979, 1.106, 9.701], [3.909, 4.019, 11.41], [6.25, 2.161, 11.999], [7.854, 5.862, 6.167], [1.434, 7.113, 6.15], [9.668, 8.099, 10.6], [2.855, 8.36, 9.88], [1.994, 0.681, 5.884], [9.397, 4.352, 7.538], [0.372, 7.28, 14.946], [0.911, 0.374, 12.013], [1.125, 4.813, 10.837], [5.992, 7.446, 11.657], [4.556, 9.677, 11.49], [5.011, 2.874, 6.249], [5.503, 6.865, 5.949], [4.252, 7.87, 5.957], [6.948, 9.918, 12.122], [3.408, 7.537, 12.445], [0.93, 1.019, 10.54], [9.069, 6.907, 8.263], [4.816, 9.271, 5.241], [8.35, 7.808, 12.992], [4.937, 4.754, 12.414], [8.972, 4.5, 11.816], [2.5, 8.381, 8.305], [2.096, 2.129, 6.64], [8.59, 2.023, 6.442], [3.174, 8.762, 11.431], [5.71, 4.23, 5.668], [5.738, 3.947, 8.933], [8.197, 6.536, 13.977], [8.278, 5.11, 13.172], [7.243, 2.336, 10.76], [0.083, 4.554, 12.055], [1.685, 7.072, 7.769], [0.053, 6.23, 6.031], [9.991, 10.393, 6.158], [1.025, 9.971, 6.383], [3.527, 2.51, 11.929], [6.66, 10.376, 8.62], [6.28, 5.552, 6.455], [3.852, 8.416, 7.424], [5.303, 1.534, 5.367], [3.381, 3.003, 6.215], [5.571, 2.79, 7.794], [1.128, 8.597, 5.555], [1.281, 1.424, 13.184], [5.718, 0.02, 5.815], [2.946, 6.941, 5.464], [3.3, 0.658, 17.629], [1.375, 4.166, 18.596], [6.357, 9.217, 21.939], [9.333, 6.699, 15.131], [4.209, 3.715, 16.754], [6.354, 3.97, 21.94], [9.382, 1.895, 15.135], [8.107, 3.644, 23.751], [8.107, 8.895, 23.752], [4.605, 5.084, 22.234], [0.162, 0.046, 17.884], [9.084, 2.124, 17.69], [9.947, 1.124, 19.476], [9.856, 9.218, 21.936], [1.113, 1.202, 23.699], [8.105, 10.333, 22.226], [9.66, 6.428, 19.702], [2.784, 1.179, 19.468], [4.697, 0.376, 16.229], [9.859, 1.243, 21.745], [4.607, 1.202, 23.698], [2.853, 3.971, 21.941], [6.713, 7.951, 17.936], [0.916, 3.653, 16.67], [4.607, 10.332, 22.227], [4.636, 0.474, 20.063], [1.104, 3.642, 23.759], [1.156, 0.063, 20.181], [0.66, 8.598, 15.897], [6.356, 6.494, 21.749], [2.855, 7.748, 23.331], [7.926, 5.289, 20.032], [2.855, 2.495, 23.326], [4.977, 6.543, 13.115], [9.856, 2.497, 23.327], [4.852, 8.982, 16.061], [7.98, 0.834, 16.175], [1.101, 8.895, 23.753], [1.106, 5.082, 22.234], [6.206, 6.781, 19.613], [8.084, 10.348, 19.596], [2.858, 1.248, 21.739], [9.87, 4.783, 18.582], [2.976, 6.887, 19.621], [4.602, 3.642, 23.755], [7.947, 3.867, 18.493], [6.422, 1.293, 19.546], [9.859, 3.967, 21.94], [8.099, 1.205, 23.696], [6.34, 0.872, 17.533], [1.112, 6.454, 23.703], [1.105, 10.334, 22.226], [9.794, 7.947, 18.309], [2.86, 6.498, 21.746], [2.854, 9.222, 21.944], [9.855, 6.494, 21.749], [8.108, 6.454, 23.704], [1.158, 5.662, 20.082], [2.905, 4.906, 15.731], [6.354, 1.244, 21.74], [4.607, 8.892, 23.752], [6.357, 7.746, 23.331], [3.217, 3.185, 19.144], [4.614, 7.926, 19.758], [9.856, 7.75, 23.328], [4.568, 5.316, 20.042], [8.058, 7.777, 19.973], [6.354, 2.497, 23.324], [8.108, 5.084, 22.231], [4.606, 6.451, 23.708], [2.901, 5.542, 18.012], [1.908, 8.197, 18.59], [0.669, 8.927, 17.597], [6.676, 6.725, 14.552], [4.575, 4.25, 18.405], [6.47, 0.694, 14.93], [6.985, 3.65, 9.845], [8.407, 9.584, 16.843], [5.992, 3.177, 18.912], [9.786, 8.477, 12.316], [8.351, 4.185, 16.51], [5.67, 7.201, 16.282], [2.005, 9.694, 11.99], [0.893, 2.481, 19.488], [1.381, 6.139, 15.393], [2.83, 2.134, 13.513], [5.714, 0.648, 13.001], [8.197, 2.387, 19.902], [8.637, 2.938, 11.452], [5.878, 5.579, 17.916], [9.764, 3.154, 16.255], [8.141, 8.858, 18.455], [0.504, 7.738, 13.376], [4.246, 6.237, 15.103], [2.644, 3.634, 14.311]]}, "structure_after_r2SCAN": {"cell_angstrom": [10.5, 10.5, 29.0], "elements": "O Si O Si O O O O O O Si O Si O O O O Si O Si O O O Si O O Si O O O O Si Si Si O O Si O Si O O O O O O O Si Si Si O Si O Si Si O Si O O O O Si O Si Si O O O O O O Si O O Hf O O O O O O O Hf O O Hf O O Hf Hf Hf Hf O O O O O Hf O O O O O Hf O Hf Hf Hf O Hf O Hf Hf O O O Hf O Hf Hf O O O O Hf O O O O O O Hf O O Hf O O Hf O O Hf Hf O O O Ge O Ge O O O O Ge O Sc O O O Ge Sc O O O Ge Ge O O O", "tags": "10001100010110110101101110011001111100011100111000100111100001000000010011211212221112221112221121211221212112211211211221221222211222112112221111111111111111111111111", "positions_angstrom": [[1.152, 3.441, 9.968], [8.499, 0.38, 6.464], [6.005, 5.307, 8.056], [9.253, 5.872, 6.999], [3.621, 0.956, 14.179], [8.654, 5.565, 10.599], [2.183, 1.842, 8.245], [8.112, 10.235, 7.907], [0.698, 2.908, 6.324], [6.259, 9.1, 9.533], [9.8, 2.844, 7.172], [0.597, 5.994, 9.931], [0.983, 1.997, 9.321], [5.594, 0.103, 7.438], [2.587, 4.938, 11.422], [9.827, 10.148, 12.296], [1.512, 9.627, 7.914], [5.955, 8.956, 11.123], [10.091, 1.973, 8.508], [9.596, 6.624, 9.795], [4.388, 3.956, 9.822], [7.318, 10.379, 5.452], [6.978, 1.095, 9.704], [3.874, 3.938, 11.346], [6.221, 2.187, 11.962], [7.854, 5.862, 6.167], [1.434, 7.113, 6.15], [9.666, 8.072, 10.521], [2.769, 8.329, 9.884], [1.994, 0.681, 5.884], [9.397, 4.352, 7.538], [0.153, 7.262, 14.835], [0.757, 0.309, 11.928], [1.097, 4.768, 10.854], [5.844, 7.412, 11.543], [4.424, 9.664, 11.412], [5.011, 2.874, 6.249], [5.503, 6.865, 5.949], [4.252, 7.87, 5.957], [6.768, 9.909, 12.108], [3.28, 7.518, 12.419], [0.883, 0.856, 10.429], [9.069, 6.907, 8.263], [4.816, 9.271, 5.241], [8.193, 7.75, 12.84], [4.916, 4.651, 12.345], [8.945, 4.471, 11.787], [2.5, 8.381, 8.305], [2.096, 2.129, 6.64], [8.59, 2.023, 6.442], [3.047, 8.748, 11.424], [5.71, 4.23, 5.668], [5.738, 3.947, 8.933], [8.028, 6.504, 13.855], [8.186, 5.053, 13.12], [7.241, 2.328, 10.747], [0.048, 4.563, 12.078], [1.685, 7.072, 7.769], [0.053, 6.23, 6.031], [9.991, 10.393, 6.158], [1.025, 9.971, 6.383], [3.481, 2.415, 11.845], [6.66, 10.376, 8.62], [6.28, 5.552, 6.455], [3.852, 8.416, 7.424], [5.303, 1.534, 5.367], [3.381, 3.003, 6.215], [5.571, 2.79, 7.794], [1.128, 8.597, 5.555], [1.035, 1.463, 13.025], [5.718, 0.02, 5.815], [2.946, 6.941, 5.464], [2.928, 0.564, 17.385], [0.968, 4.114, 18.276], [5.965, 9.167, 21.662], [9.11, 6.716, 15.047], [3.899, 3.645, 16.513], [5.962, 3.92, 21.663], [8.982, 1.83, 14.846], [7.715, 3.594, 23.474], [7.715, 8.845, 23.474], [4.213, 5.034, 21.956], [-0.205, 0.068, 17.619], [8.669, 2.103, 17.411], [9.549, 1.122, 19.212], [9.464, 9.168, 21.658], [0.721, 1.152, 23.421], [7.713, 10.283, 21.948], [9.295, 6.382, 19.424], [2.393, 1.129, 19.192], [4.36, 0.262, 16.01], [9.467, 1.193, 21.467], [4.215, 1.152, 23.421], [2.461, 3.921, 21.664], [6.377, 7.896, 17.72], [0.503, 3.553, 16.389], [4.215, 10.282, 21.949], [4.241, 0.427, 19.808], [0.712, 3.592, 23.481], [0.754, 0.023, 19.909], [0.413, 8.629, 15.702], [5.964, 6.444, 21.472], [2.463, 7.698, 23.053], [7.561, 5.242, 19.774], [2.463, 2.445, 23.048], [4.847, 6.467, 12.967], [9.464, 2.447, 23.049], [4.534, 8.875, 15.827], [7.621, 0.766, 15.937], [0.71, 8.845, 23.475], [0.714, 5.032, 21.956], [5.857, 6.716, 19.359], [7.722, 10.297, 19.37], [2.466, 1.198, 21.461], [9.469, 4.77, 18.268], [2.602, 6.816, 19.346], [4.21, 3.592, 23.477], [7.535, 3.851, 18.192], [6.039, 1.236, 19.286], [9.467, 3.917, 21.662], [7.707, 1.155, 23.418], [5.977, 0.782, 17.307], [0.72, 6.404, 23.425], [0.713, 10.284, 21.948], [9.467, 7.957, 18.101], [2.468, 6.448, 21.469], [2.462, 9.172, 21.666], [9.464, 6.444, 21.471], [7.716, 6.404, 23.427], [0.771, 5.598, 19.798], [2.673, 4.896, 15.504], [5.962, 1.194, 21.462], [4.215, 8.841, 23.474], [5.965, 7.696, 23.053], [2.817, 3.123, 18.865], [4.245, 7.835, 19.474], [9.464, 7.7, 23.05], [4.197, 5.244, 19.776], [7.699, 7.725, 19.743], [5.962, 2.446, 23.046], [7.716, 5.034, 21.954], [4.214, 6.401, 23.431], [2.55, 5.466, 17.747], [1.552, 8.171, 18.382], [0.339, 8.952, 17.398], [6.491, 6.689, 14.381], [4.206, 4.166, 18.174], [6.103, 0.616, 14.74], [6.975, 3.655, 9.855], [8.049, 9.52, 16.611], [5.598, 3.1, 18.683], [9.651, 8.424, 12.221], [7.952, 4.148, 16.208], [5.422, 7.14, 16.072], [1.89, 9.668, 12.036], [0.492, 2.47, 19.226], [1.131, 6.131, 15.357], [2.595, 2.117, 13.359], [5.441, 0.681, 12.804], [7.804, 2.359, 19.618], [8.649, 2.904, 11.42], [5.603, 5.465, 17.689], [9.353, 3.1, 15.952], [7.801, 8.818, 18.228], [0.341, 7.632, 13.257], [4.045, 6.162, 14.908], [2.402, 3.65, 14.07]]}, "run_times": ["melt and quench of 2 cells with the learned potential PET-MAD, 64 runs (167 atoms): 2,068 to 11,118 s each on 4 vCPUs (AMD EPYC, Intel Xeon).", "r²SCAN relaxation, 128 runs (167 atoms): 99 to 1,210 s each on 16 vCPUs (AMD EPYC, Intel Xeon).", "HSE06 single point, 4 runs (167 atoms): 429 to 736 s each on 16 vCPUs (AMD EPYC)."]}